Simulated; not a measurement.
{"material": "NiSb on InP(001)", "family": "semiconductors under one contact", "design": {"semiconductor": "InP", "face": "(001)", "contact": "NiSb"}, "name": "NiSb on InP(001)", "semiconductor": "InP", "semiconductor_face": "(001)", "contact": "NiSb", "contact_structure": "NiAs type", "contact_space_group": "P6_3/mmc", "spin": "none, so any magnetic order is left out", "terminating_element": null, "segregated_element": null, "method": "Periodic cells of alternating semiconductor and contact, each with two interfaces and its own orientation of the contact, which takes the strain. The learned potential PET-MAD chose each cell's endings and arrangement. Our DFT code then relaxed all but the semiconductor's middle in r²SCAN (PAW, 480 eV). A barrier joins r²SCAN's Fermi level to the bulk's HSE06 band edges through the electrostatic potential in that middle, with spin–orbit coupling in the valence edge. It and the interface energy are means of the cell's two interfaces. The interface energy is against the bulk semiconductor and the strained contact, whose strain energy is the learned potential's, at the chemical potentials given, which are in the middle of any range that is left free, and against the pure element for any added atoms. That with no reservoir has each cell at the potentials that favour it least, of those that the two crystals allow. A relaxation has settled once its forces are under 0.12 eV/Å and the next step promises under 0.03 eV, or once they are under 0.35 eV/Å and two steps have gained under 0.03 eV.", "check_against_measurements": {"summary": "The calculated electron barriers were compared with 84 published values, for cleanly laid metals and a few silicides on 16 semiconductors, and their difference between two semiconductors under one contact was 0.42 eV off (root mean square), or 0.38 eV without two partly finished cases. Diamond, SiC, GaN and ZnO were then set aside, as their barriers had been 0.6 to 1.2 eV off in separate checks of changing the contact, and on the other eleven it was 0.30 eV off, against 0.58 eV for predicting none, with barriers that were 0.16 eV too low on average, and nearly 0.4 eV on ZnS, ZnTe and CdTe. The difference between two contacts on one III–V crystal was worse than predicting none, and so was that between two nitrides or other such compounds on Si or Ge. On Ge, counting a later comparison, six of the seven contacts that were calculated under 0.35 eV measure 0.49 to 0.60. The ordered alloys, InAs, GaSb, AlSb, AlP, BP, BAs, BeTe, CdSe, the polar faces of CdS, compound contacts on any of these but Si and Ge, hole barriers, interface energies and the effect of changing the face are unchecked.", "properties": {"electron barrier": {"bar": "missed, with an error in a change of 0.42 eV, against a bar of 0.40 and 1.50 for predicting no change, once two partly finished cases are counted", "least_change_taken_as_resolved": "0.45 eV"}}, "failed": {"a barrier's change between two contacts on one III–V crystal": "an error in a change of 0.22 eV, against a bar of 0.40 and 0.17 for predicting no change", "a barrier's change between two nitrides or other such compounds on Si or Ge": "an error in a change of 0.36 eV, against a bar of 0.40 and 0.26 for predicting no change"}}, "notes": ["with one cell, the barrier is that of the arrangement found, and another search could give a different one", "every interface is clean and at 0 K; the search lets the outer 3 to 4 Å of each crystal mix, which for a reactive metal can take up most or all of the contact, as that may be only 11 Å thick", "the search is short and can miss the lowest arrangement, and the barriers have no image lowering or band bending", "the k-mesh is shifted to leave out the zone's centre, so states at a band's very edge aren't sampled; a negative barrier means that the Fermi level lies in the band, and its size is rough", "VASP supplied the band edges' small steps from the k-mesh to the true extrema, and the spin–orbit shift"], "electron_barrier_eV": 0.35, "hole_barrier_eV": 0.99, "hse06_band_gap_eV": 1.34, "interface_energy_J_per_m2": 0.87, "interface_energy_with_no_reservoir_J_per_m2": 1.13, "values_are": "means over the cells", "cells_without_a_result": 0, "barrier_standard_error_eV": 0.14, "barrier_standard_error_is": "from the 0.14 eV by which such a contact's cells usually scatter", "chemical_potentials_against_the_elements_eV": {"In": -0.38, "P": -0.38, "Ni": -0.25, "Sb": -0.25}, "cells": [{"contact_face": "(10-11)", "contact_strains_percent": [0.1, -4.0], "area_angstrom2": 69.7, "formula": "In40Ni27P36Sb30", "electron_barrier_eV": 0.35, "hole_barrier_eV": 0.99, "interface_energy_J_per_m2": 0.87, "rough_electron_barriers_at_the_semiconductors_upper_and_lower_faces_from_the_field_in_its_middle_eV": [0.29, 0.41], "k_mesh": [4, 4, 1], "largest_force_eV_per_angstrom": 0.069, "relaxation_settled": true, "thickest_mixed_layer_angstrom": 0.0, "contact_atoms": 57, "contact_atoms_over_3.6_angstrom_from_the_semiconductors": 40, "structure_from_the_learned_potential": {"lattice_angstrom": [[8.349, 0.0, 0.0], [0.0, 8.349, 0.0], [-2.782, 3.678, 43.024]], "species": ["Ni", "Sb", "Ni", "Ni", "Sb", "Sb", "Ni", "Ni", "Ni", "Ni", "Sb", "Sb", "Sb", "Ni", "Sb", "Sb", "Sb", "Ni", "In", "In", "In", "In", "P", "P", "P", "P", "In", "In", "In", "In", "P", "P", "P", "P", "In", "In", "In", "In", "P", "P", "P", "P", "In", "In", "In", "In", "P", "P", "P", "P", "In", "In", "In", "In", "P", "P", "P", "P", "In", "In", "In", "In", "P", "P", "P", "P", "In", "In", "In", "In", "P", "P", "P", "P", "In", "In", "In", "In", "P", "P", "P", "P", "In", "In", "In", "In", "P", "P", "P", "P", "In", "In", "In", "In", "Sb", "Ni", "Sb", "Sb", "Ni", "Sb", "Sb", "Ni", "Sb", "Ni", "Ni", "Ni", "Sb", "Sb", "Ni", "Sb", "Ni", "Ni", "Sb", "Sb", "Sb", "Ni", "Ni", "Ni", "Sb", "Sb", "Sb", "Ni", "Ni", "Ni", "Sb", "Sb", "Sb", "Ni", "Ni", "Ni", "Sb", "Sb", "Sb"], "cartesian_positions_angstrom": [[2.251, 1.253, -18.625], [7.573, 6.582, -18.485], [5.027, 6.792, -18.626], [7.798, 4.019, -18.609], [4.781, 0.975, -18.397], [1.965, 3.767, -18.269], [0.799, 8.198, -17.211], [3.582, 5.328, -17.139], [6.411, 2.521, -17.161], [7.668, 6.656, -15.99], [2.309, 1.489, -15.965], [5.21, 6.896, -15.979], [7.861, 4.2, -15.909], [4.797, 1.037, -15.815], [4.703, 3.601, -15.58], [1.825, 6.488, -15.544], [7.355, 0.771, -15.509], [2.062, 3.952, -15.488], [3.767, 0.071, -13.537], [0.609, 4.045, -13.209], [0.565, -0.017, -13.201], [3.602, 4.166, -13.071], [4.131, 6.37, -11.923], [0.039, 6.186, -11.873], [4.103, 2.02, -11.795], [0.05, 2.046, -11.742], [6.246, 6.258, -10.44], [6.23, 2.08, -10.373], [2.097, 6.287, -10.321], [2.098, 2.065, -10.209], [6.252, 4.186, -8.912], [6.262, 8.325, -8.904], [2.105, 4.204, -8.836], [2.081, 8.319, -8.791], [4.194, 4.18, -7.377], [4.2, 8.336, -7.376], [-0.016, 4.184, -7.401], [-0.031, 8.34, -7.369], [4.184, 6.257, -5.896], [4.183, 2.083, -5.911], [-0.009, 6.253, -5.901], [-0.007, 2.094, -5.917], [6.262, 2.087, -4.428], [6.262, 6.262, -4.428], [2.087, 2.087, -4.428], [2.087, 6.262, -4.428], [6.262, 4.174, -2.952], [6.262, 0.0, -2.952], [2.087, 4.174, -2.952], [2.087, 0.0, -2.952], [0.0, 8.349, -1.476], [0.0, 4.174, -1.476], [4.174, 8.349, -1.476], [4.174, 4.174, -1.476], [0.0, 2.087, 0.0], [0.0, 6.262, 0.0], [4.174, 2.087, 0.0], [4.174, 6.262, 0.0], [2.087, 6.262, 1.476], [2.087, 2.087, 1.476], [6.262, 6.262, 1.476], [6.262, 2.087, 1.476], [2.087, 0.0, 2.952], [2.087, 4.174, 2.952], [6.262, 0.0, 2.952], [6.262, 4.174, 2.952], [4.174, 4.174, 4.428], [4.174, 8.349, 4.428], [0.0, 4.174, 4.428], [0.0, 0.0, 4.428], [4.182, 6.254, 5.916], [4.17, 2.093, 5.913], [0.011, 6.257, 5.908], [-0.012, 2.092, 5.897], [6.261, 2.094, 7.38], [6.276, 6.264, 7.382], [2.066, 2.115, 7.365], [2.092, 6.234, 7.389], [2.08, 0.012, 8.803], [6.269, 0.006, 8.857], [6.288, 4.176, 8.876], [2.061, 4.158, 8.915], [4.143, 0.059, 10.276], [0.031, 8.332, 10.299], [4.197, 4.169, 10.329], [8.321, 4.132, 10.433], [4.021, 6.3, 11.722], [4.356, 2.095, 11.836], [8.23, 6.285, 11.871], [0.079, 1.991, 11.89], [6.045, 6.847, 13.143], [2.267, 2.125, 13.269], [1.983, 6.435, 13.304], [6.37, 1.454, 13.458], [2.861, 8.295, 15.402], [5.47, 8.116, 15.532], [5.633, 5.381, 15.555], [8.291, 2.732, 15.586], [2.496, 2.442, 15.776], [2.279, 4.924, 15.78], [4.992, 2.277, 16.012], [8.152, 5.218, 16.023], [7.889, 7.663, 16.106], [3.875, 6.512, 17.048], [1.092, 0.946, 17.169], [6.644, 3.754, 17.312], [5.475, 8.121, 18.255], [2.661, 2.568, 18.383], [2.43, 5.119, 18.618], [8.242, 5.35, 18.512], [5.208, 2.291, 18.636], [8.007, 7.89, 18.697], [4.939, 4.881, 18.878], [7.776, 2.068, 18.877], [2.225, 7.639, 18.822], [1.008, 3.646, 20.097], [3.768, 0.876, 20.051], [6.527, 6.463, 20.082], [5.362, 2.462, 21.251], [8.141, 8.03, 21.303], [2.571, 5.254, 21.271], [7.897, 2.231, 21.542], [2.341, 7.779, 21.494], [5.114, 5.012, 21.51], [7.659, 4.774, 21.77], [2.087, 1.96, 21.76], [4.878, 7.564, 21.751], [3.668, 3.572, 22.924], [6.475, 0.775, 22.965], [0.892, 6.37, 22.973], [8.048, 2.361, 24.203], [2.478, 7.924, 24.168], [5.26, 5.155, 24.136]]}, "structure_relaxed_in_r2scan": {"lattice_angstrom": [[8.349, 0.0, 0.0], [0.0, 8.349, 0.0], [-2.793, 3.678, 43.062]], "species": ["Ni", "Sb", "Ni", "Ni", "Sb", "Sb", "Ni", "Ni", "Ni", "Ni", "Sb", "Sb", "Sb", "Ni", "Sb", "Sb", "Sb", "Ni", "In", "In", "In", "In", "P", "P", "P", "P", "In", "In", "In", "In", "P", "P", "P", "P", "In", "In", "In", "In", "P", "P", "P", "P", "In", "In", "In", "In", "P", "P", "P", "P", "In", "In", "In", "In", "P", "P", "P", "P", "In", "In", "In", "In", "P", "P", "P", "P", "In", "In", "In", "In", "P", "P", "P", "P", "In", "In", "In", "In", "P", "P", "P", "P", "In", "In", "In", "In", "P", "P", "P", "P", "In", "In", "In", "In", "Sb", "Ni", "Sb", "Sb", "Ni", "Sb", "Sb", "Ni", "Sb", "Ni", "Ni", "Ni", "Sb", "Sb", "Ni", "Sb", "Ni", "Ni", "Sb", "Sb", "Sb", "Ni", "Ni", "Ni", "Sb", "Sb", "Sb", "Ni", "Ni", "Ni", "Sb", "Sb", "Sb", "Ni", "Ni", "Ni", "Sb", "Sb", "Sb"], "cartesian_positions_angstrom": [[2.246, 1.25, -18.667], [7.577, 6.572, -18.519], [5.021, 6.77, -18.632], [7.79, 4.015, -18.638], [4.767, 0.959, -18.404], [1.962, 3.754, -18.317], [0.795, 8.18, -17.246], [3.563, 5.286, -17.163], [6.392, 2.502, -17.18], [7.658, 6.632, -16.053], [2.261, 1.432, -15.938], [5.175, 6.831, -15.958], [7.819, 4.16, -15.883], [4.781, 0.999, -15.834], [4.686, 3.567, -15.567], [1.82, 6.468, -15.6], [7.343, 0.743, -15.518], [2.045, 3.928, -15.578], [3.815, 0.163, -13.507], [0.64, 4.055, -13.219], [0.644, 0.006, -13.202], [3.595, 4.185, -13.063], [4.134, 6.4, -11.932], [0.038, 6.206, -11.887], [4.118, 2.063, -11.748], [0.059, 2.06, -11.738], [6.253, 6.268, -10.458], [6.256, 2.097, -10.359], [2.091, 6.296, -10.339], [2.093, 2.079, -10.202], [6.252, 4.206, -8.908], [6.267, 8.33, -8.907], [2.105, 4.221, -8.831], [2.081, 8.323, -8.792], [4.195, 4.186, -7.379], [4.204, 8.338, -7.383], [-0.014, 4.196, -7.405], [-0.03, 8.342, -7.371], [4.184, 6.263, -5.892], [4.182, 2.087, -5.912], [-0.008, 6.259, -5.894], [-0.007, 2.102, -5.918], [6.262, 2.087, -4.428], [6.262, 6.262, -4.428], [2.087, 2.087, -4.428], [2.087, 6.262, -4.428], [6.262, 4.174, -2.952], [6.262, 0.0, -2.952], [2.087, 4.174, -2.952], [2.087, 0.0, -2.952], [0.0, 8.349, -1.476], [0.0, 4.174, -1.476], [4.174, 8.349, -1.476], [4.174, 4.174, -1.476], [0.0, 2.087, 0.0], [0.0, 6.262, 0.0], [4.174, 2.087, 0.0], [4.174, 6.262, 0.0], [2.087, 6.262, 1.476], [2.087, 2.087, 1.476], [6.262, 6.262, 1.476], [6.262, 2.087, 1.476], [2.087, 0.0, 2.952], [2.087, 4.174, 2.952], [6.262, 0.0, 2.952], [6.262, 4.174, 2.952], [4.174, 4.174, 4.428], [4.174, 8.349, 4.428], [0.0, 4.174, 4.428], [0.0, 0.0, 4.428], [4.18, 6.254, 5.914], [4.167, 2.093, 5.911], [0.008, 6.257, 5.906], [-0.016, 2.092, 5.893], [6.259, 2.088, 7.384], [6.274, 6.262, 7.386], [2.062, 2.114, 7.366], [2.09, 6.226, 7.393], [2.073, 0.008, 8.794], [6.267, 0.002, 8.857], [6.282, 4.173, 8.872], [2.052, 4.154, 8.916], [4.133, 0.051, 10.273], [0.034, 8.334, 10.305], [4.194, 4.156, 10.331], [8.31, 4.128, 10.439], [4.033, 6.294, 11.711], [4.327, 2.083, 11.827], [8.244, 6.289, 11.866], [0.052, 1.993, 11.895], [6.06, 6.847, 13.139], [2.245, 2.149, 13.291], [2.009, 6.405, 13.296], [6.333, 1.462, 13.448], [2.832, 8.302, 15.404], [5.454, 8.108, 15.572], [5.652, 5.376, 15.542], [8.319, 2.732, 15.604], [2.524, 2.47, 15.813], [2.295, 4.957, 15.793], [5.027, 2.314, 15.98], [8.16, 5.236, 16.022], [7.939, 7.707, 16.043], [3.905, 6.528, 17.046], [1.106, 0.964, 17.19], [6.666, 3.755, 17.318], [5.47, 8.119, 18.274], [2.669, 2.576, 18.406], [2.448, 5.134, 18.66], [8.255, 5.347, 18.498], [5.211, 2.291, 18.642], [8.011, 7.886, 18.681], [4.956, 4.885, 18.872], [7.777, 2.072, 18.895], [2.236, 7.646, 18.817], [1.007, 3.651, 20.107], [3.767, 0.863, 20.063], [6.527, 6.471, 20.081], [5.353, 2.457, 21.259], [8.127, 8.021, 21.308], [2.563, 5.247, 21.298], [7.903, 2.235, 21.561], [2.329, 7.781, 21.506], [5.112, 5.01, 21.514], [7.661, 4.781, 21.776], [2.097, 1.971, 21.766], [4.88, 7.56, 21.761], [3.657, 3.571, 22.949], [6.472, 0.769, 22.962], [0.889, 6.366, 22.98], [8.034, 2.356, 24.22], [2.46, 7.905, 24.2], [5.246, 5.147, 24.165]]}}], "notes_on_the_results": {"notes": ["the search could add or remove atoms at the chemical potentials given, as if from a reservoir, and the interface energy includes what that gained; had the two crystals been their only source, with pure elements left over, the same cells would give 1.13 J/m², or less if those elements reacted in turn"]}, "run_times": ["structure search with the learned potential PET-MAD (133 atoms): 495 s on 16 vCPUs (Intel Xeon).", "r²SCAN relaxation in our DFT code (133 atoms): 163 s on 16 vCPUs (AMD EPYC).", "r²SCAN single point in our DFT code (133 atoms): 1,147 s on 16 vCPUs (AMD EPYC)."]}